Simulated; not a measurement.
{"material": "4 layers of GaS, stacked as AbbA BccB AbbA BaaB", "series": ["4 layers of GaS: the stacking changes"], "method": "Plane-wave PAW DFT in VASP, with static nuclei and a dipole correction, for a free-standing stack. It's relaxed in r²SCAN+rVV10 at 480 eV and 12×12 k-points, and again in each of rev-vdW-DF2, optB86b-vdW and LDA, on that method's own lattice. The lattice is the lone layer's. HSE06-D3(BJ) gives single points on the r²SCAN+rVV10 structures, at 350 eV and 6×6 k-points. Levels are generalised Kohn–Sham ones, on the mesh and the lines of symmetry, or for HSE06 on its mesh and at the main method's edges and valleys. Spin–orbit coupling is left out unless it's named, and starts with spin were tried in r²SCAN+rVV10. Each layer's type of structure is assumed, and it may never have been made in that form. The stacking is chosen, and keeps its threefold symmetry. It needn't be the lowest. The FFT grids are set by hand, so that compared runs share them, and VASP warns wherever one is under its accurate size.", "definitions": "A stacking's letters are its planes' sites from the bottom, with capitals for the anions and a space between layers. Two layers are parallel if the sites run the same way from the first plane of each to its second. The binding energy is against the layers alone on the same lattice, per area of one interface, and a spacing is between the facing planes of atoms. The potential's step is the electrostatic potential in the vacuum above less that below, and so is positive where the dipole points up. An electron's vacuum level is that much higher below than above. The polarisation is the dipole per area, which is ε₀ times the step. The moved electrons are those that cross the middle of a gap as the layers are put together.", "known_errors": ["Against measurements, r²SCAN+rVV10's mean absolute error, as a share of their mean, is 16% for the steps of BN's and four dichalcogenides' parallel stacks of 2 to 6 layers (chiefly Wang et al., arXiv:2108.07659, and Cao et al., arXiv:2407.20303; 14 values, mostly too low; 18% in changes between like cases, with 13 of 16 the right way; mark met); 0.3% for hexagonal layers' lattice constants, against their bulk crystals' (11 values, mostly too high; 2.2% in changes between like cases, with 53 of 53 the right way; mark met); 1.6% for the distances between layers' middles, against their bulk crystals' (13 values, mostly too high; 3.4% in changes between like cases, with 67 of 67 the right way; mark met). The marks are our own, and were set beforehand.", "r²SCAN+rVV10's steps are 10% off measured ones in bilayers and 20% in thicker stacks, for BN and dichalcogenides. It puts MoS₂'s above those of WS₂, MoSe₂ and WSe₂, where the one study of all four puts it lowest.", "The LDA has no long-range dispersion. Its binding energies in an early sample of bilayers differ from r²SCAN+rVV10's by 34% (144 cases, mostly below, and 50% at worst).", "Band edges and gaps weren't checked against measurements. These methods' gaps, HSE06's included, are usually under a free layer's quasiparticle gap."], "layers": [{"layer": "GaS", "structure": "of GaSe's type", "r²SCAN+rVV10": {"own_lattice_constant_A": 3.576, "strain_percent": 0.0, "size_of_its_own_step_V": 0.0}}], "each_layer_against_the_one_below": ["parallel", "parallel", "antiparallel"], "lattice_constant_A": {"r²SCAN+rVV10": 3.576, "rev-vdW-DF2": 3.6, "optB86b-vdW": 3.592, "LDA": 3.532}, "binding_energy_meV_per_A2": {"r²SCAN+rVV10": 15.58, "LDA": 8.46}, "spacings_from_the_bottom_A": {"r²SCAN+rVV10": [3.182, 3.176, 3.207], "rev-vdW-DF2": [3.129, 3.123, 3.161], "optB86b-vdW": [3.128, 3.121, 3.158], "LDA": [3.013, 3.011, 3.058]}, "potential's_step_mV": {"r²SCAN+rVV10": 0.5, "rev-vdW-DF2": 1.0, "optB86b-vdW": 0.8, "LDA": 0.0, "HSE06-D3(BJ)": 0.5}, "methods_agree_on_its_sign": "too small to tell", "polarisation_pC_per_m": {"r²SCAN+rVV10": 0.004, "rev-vdW-DF2": 0.009, "optB86b-vdW": 0.007, "LDA": 0.0, "HSE06-D3(BJ)": 0.004}, "rise_of_the_mean_potential_at_the_atoms_from_each_layer_to_the_next_mV": {"r²SCAN+rVV10": [-4.4, 11.6, -6.6], "rev-vdW-DF2": [-8.8, 16.8, -7.0], "rev-vdW-DF2 with spin–orbit coupling": [-8.8, 16.8, -7.0], "optB86b-vdW": [-8.2, 16.0, -6.8], "LDA": [-18.4, 24.8, -6.3], "HSE06": [0.2, 7.6, -7.3]}, "electrons_moved_up_across_each_gap_1e12_per_cm2": {"r²SCAN+rVV10": [0.5, -0.54, 0.03]}, "gap_eV": {"r²SCAN+rVV10": 2.082, "rev-vdW-DF2": 1.75, "rev-vdW-DF2 with spin–orbit coupling": 1.748, "optB86b-vdW": 1.806, "LDA": 1.615, "HSE06": 2.555}, "valence_and_conduction_edges_against_the_vacuum_above_eV": {"r²SCAN+rVV10": [-5.963, -3.881], "rev-vdW-DF2": [-5.917, -4.167], "rev-vdW-DF2 with spin–orbit coupling": [-5.915, -4.166], "optB86b-vdW": [-5.891, -4.085], "LDA": [-5.801, -4.186], "HSE06": [-6.269, -3.714]}, "their_places": {"r²SCAN+rVV10": ["0.07 of the way from Γ to K, with 14%, 38%, 36% and 12% on the layers from the bottom", "M, with 3%, 30%, 47% and 20% on the layers from the bottom"], "rev-vdW-DF2 with spin–orbit coupling": ["0.10 of the way from Γ to K, with 14%, 38%, 35% and 12% on the layers from the bottom", "Γ, with 19%, 31%, 31% and 19% on the layers from the bottom"], "HSE06": ["Γ, with 14%, 38%, 36% and 12% on the layers from the bottom", "M, with 2%, 28%, 47% and 23% on the layers from the bottom"]}, "r²SCAN+rVV10_structure": {"cell_A": [[3.0972, -1.7882, 0.0], [3.0972, 1.7882, 0.0], [0.0, 0.0, 42.0]], "fractional_positions": {"S": "0.0000 0.0000 0.1678; 0.0000 0.0000 0.2771; 0.3333 0.3333 0.3528; 0.3333 0.3333 0.4620; 0.0000 0.0000 0.5377; 0.0000 0.0000 0.6469; 0.3333 0.3333 0.7232; 0.3333 0.3333 0.8325", "Ga": "0.3333 0.3333 0.1934; 0.3333 0.3333 0.2514; 0.6667 0.6667 0.3784; 0.6667 0.6667 0.4364; 0.3333 0.3333 0.5633; 0.3333 0.3333 0.6213; 0.0000 0.0000 0.7489; 0.0000 0.0000 0.8069"}}, "run_times": ["r²SCAN+rVV10 relaxation in VASP, 2 runs (4 atoms): 421 to 464 s each on 8 vCPUs (AMD EPYC).", "r²SCAN+rVV10 relaxation in VASP (16 atoms): 1,428 s on 32 vCPUs (AMD EPYC).", "r²SCAN+rVV10 relaxation in VASP (4 atoms): 190 s on 16 vCPUs (Intel Xeon).", "r²SCAN+rVV10 single point and bands in VASP (16 atoms): 788 s on 32 vCPUs (AMD EPYC).", "rev-vdW-DF2 relaxation in VASP, 2 runs (4 atoms): 139 to 238 s each on 8 vCPUs (Intel Xeon).", "rev-vdW-DF2 relaxation in VASP (16 atoms): 1,111 s on 16 vCPUs (AMD EPYC).", "rev-vdW-DF2 single point and bands in VASP (16 atoms): 363 s on 32 vCPUs (AMD EPYC).", "rev-vdW-DF2 single point and bands with spin–orbit coupling in VASP (16 atoms): 3,591 s on 32 vCPUs (AMD EPYC).", "optB86b-vdW relaxation in VASP, 2 runs (4 atoms): 146 to 241 s each on 8 vCPUs (AMD EPYC, Intel Xeon).", "optB86b-vdW relaxation in VASP (16 atoms): 801 s on 16 vCPUs (AMD EPYC).", "optB86b-vdW single point and bands in VASP (16 atoms): 417 s on 32 vCPUs (Intel Xeon).", "LDA relaxation in VASP, 2 runs (4 atoms): 76 to 93 s each on 8 vCPUs (Intel Xeon).", "LDA relaxation in VASP (16 atoms): 1,122 s on 16 vCPUs (AMD EPYC).", "LDA single point and bands in VASP (16 atoms): 352 s on 32 vCPUs (AMD EPYC).", "r²SCAN+rVV10 single points with spin in VASP (16 atoms): 2,565 s on 32 vCPUs (Intel Xeon).", "r²SCAN+rVV10 single points of the layers, together and alone, in VASP (16 atoms): 681 s on 32 vCPUs (AMD EPYC).", "HSE06-D3(BJ) single point in VASP (16 atoms): 1,788 s on 32 vCPUs (AMD EPYC)."]}